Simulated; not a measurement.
{"formula": "La2Mg4FeCu", "space_group": "Amm2", "property": "magnetocrystalline anisotropy and orbital moments", "method": {"name": "r²SCAN with spin–orbit coupling, in the projected form, by second variation, summed by tetrahedra", "program": "dft", "known_error": "On 20 ferromagnetic metals in our tests, given their measured structures and orders, it had the measured easy direction for 16 and the anisotropy constant within a factor of two for 10, but another order can reverse its sign. r²SCAN has no unique form for spins that can tilt. On 60 random magnets with small cells, in the DFT code but with smearing, older PAW data and coarser k-meshes, the spin–orbit part in its multicollinear form, which we trust less, differed from the projected form's by a median of 21%, and had the other sign for 6. In the projected form, second variation came within 10% of self-consistent runs for 56 of the 58 of those that had both."}, "notes": ["These values belong to the calculated collinear order, which may well not be the real one, and another order would have others.", "The anisotropy is for 0 K, and includes the dipolar energy. We haven't tested the orbital moments against measurements.", "An element's sites are numbered as they come in the structure.", "The remaining notes are on the crystal's structure and ground state.", "r²SCAN puts the magnetic metals Cr, Fe and Co too low in energy beside many of their compounds, so one that has been made can seem unstable, most of all where that element is among its competing phases.", "r²SCAN can give a metal moments that are too large, or that the real one lacks, and can choose the wrong order."], "structure": {"cell": {"a": 8.32, "b": 4.419, "c": 10.233}, "sites": [["La", "2a", 0, 0, 0], ["La", "2b", 0.5, 0, 0.1082], ["Mg", "4c", 0.1965, 0, 0.7079], ["Mg", "4c", 0.3043, 0, 0.3983], ["Fe", "2a", 0, 0, 0.2709], ["Cu", "2b", 0.5, 0, 0.8199]], "relaxed_in": "r²SCAN", "starting_structure": "a calculated one from the Open Quantum Materials Database"}, "values": {"anisotropy_constant_MJ_per_m3": 0.16, "anisotropy_energy_meV_per_magnetic_atom": 0.19, "easy_axis": "c", "hard_axis": "b", "direction_is_clear_of_the_k_point_error": true, "spin_magnetisation_T": 0.12, "orbital_moments_μB": {"spins along c": {"La1": -0.009, "La2": -0.013, "Fe": 0.061}, "spins along a": {"La1": -0.009, "La2": -0.001, "Fe": 0.055}}}, "ground_state": {"method": "r²SCAN", "program": "dft", "energy_above_hull_meV_per_atom": 108, "magnetic_order": "ferromagnetic"}, "notes_on_the_results": {"notes": ["Spin–orbit coupling is added to the collinear state by second variation. In r²SCAN the spin moments within atomic spheres are La1 −0.13, La2 −0.04, Fe 2.63 μB.", "The easiest direction is c. Spins along a cost 0.186 meV per magnetic atom more, and along b, the hardest, 0.441. The barrier between the first two is K = 0.158 MJ/m³, to within about 0.022 from the k-points and how they are summed.", "In meV per magnetic atom, the energy along a less that along c is made of +0.211 from spin–orbit coupling in second variation with smearing, −0.024 from removing the smearing and −0.001 from the dipolar fields between the atoms (without a sample's shape). Half the change in each element's spin–orbit energy is La +0.159, Mg −0.002, Fe +0.070, Cu −0.009. That splits what two elements cause together equally between them, and would add up to the first part if second order were exact.", "Orbital moments are means over a site's atoms, projected on orthogonalised (Löwdin) atomic orbitals, in second variation, and positive where parallel to the atom's spin.", "The anisotropy field 2|K|/M would be 3.34 T and the hardness 3.74, but no field, magnetic hardness or energy product is given as a value where μ₀M is under 0.2 T.", "The dipolar part is summed over the spin density of the run without spin–orbit coupling. It leaves out each atom's field on itself, taking an atom to be all the points that lie nearest to it. With touching spheres as the atoms, it would be −0.003 meV per magnetic atom, in place of −0.001.", "In its projected form, r²SCAN sees the spin density only along the direction that is being tested, so a tilt of the spins away from that direction has no exchange field.", "The finest k-mesh has 8,100 points. The directions' energies are summed on it by tetrahedra, which have no smearing but converge more slowly with the k-mesh. The density, the spin and orbital moments and the elements' shares have a Gaussian smearing of 0.1 eV. The PAW data and the cutoff, of 561 eV, are the defaults of the DFT code."]}, "run_times": {"this_property": ["r²SCAN single point (8 atoms, 300 k-points, spin-polarised): 60 s on 4 vCPUs (Intel Xeon).", "NumPy and SciPy, dipolar sum over the spin density: 4 s on 4 vCPUs (Intel Xeon).", "r²SCAN single point with force-theorem magnetic anisotropy, continued from the converged state, 2 runs (8 atoms, 300 k-points, spin-polarised): 8.0 min (2,400-point k-mesh for the non-self-consistent bands) and 21 min (8,100-point k-mesh for the non-self-consistent bands) on 4 vCPUs (Intel Xeon).", "Together these used 2.0 vCPU-hours."]}}